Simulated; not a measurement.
{"material": "amorphous Sn₅₄Ga₂₄In₂₂ oxide", "family": "amorphous oxide semiconductors", "design": {"base": "Sn", "second": "In", "second_percent": 22, "third": "Ga", "third_percent": 24, "fourth": null, "fourth_percent": 0}, "nominal_atomic_percent": {"Ga": 8.66, "In": 7.94, "O": 63.9, "Sn": 19.49}, "method": "One cell of this glass, which learned potentials quenched from the melt and DFT then relaxed. One cell's values scatter about the glass's. Springs kept the hot anions from pairing. So fast a quench leaves more disorder than a real glass has, and the composition may really crystallise or unmix. VASP then calculated the cells in r²SCAN+rVV10 at one k-point, without spin. A cell counts as relaxed if no force is over 0.15 eV/Å. A learned potential proposes how the ions follow a strain or a field, and directions in which it slides are pinned. That can leave one cell's modulus a fifth too high. The moduli are Voigt's averages, an upper bound. Neighbours are counted within 1.32 times the cation's usual distance to its three nearest anions, and their means are over the cations. The mean bond length averages each kind of bond's median. The formation energy is from the elements' crystals and molecules, whose runs had their own cutoff and k-meshes, with no correction. The electrons' responses are plain r²SCAN's. The spectrum is of independent electrons on a finer mesh, with the empty bands raised by HSE06's shift. Tauc's line is fitted where α is 30,000 to 200,000 per cm, and no gap is given where it ends well below the cells' lowest transitions. The index is at 633 nm, from ε∞ in a finite field, with that spectrum's dispersion.", "check_against_measurements": {"summary": "Against measurements on dense films and bulk glasses of oxides and oxynitrides, this method's mean error, and its root-mean-square error in a change, were: density 1% low and 5% (45 cases); Young's modulus 18% low and 21% (29 cases); index 1% high and 3% (34 cases); dielectric constant κ 3% low and 37% (76 cases); Tauc gap 13% low and 23% (31 cases, and 1 with no value). Over amorphous materials of all sorts, they were 1% high and 2% for 50 bond lengths, and 1% high and 13% for 53 coordination numbers. No formation energy or thermal conductivity was compared.", "properties": {"density": {"bar": "met", "least_change_taken_as_resolved": "12%"}, "Young's modulus": {"bar": "missed, with an error in a change of 21% (23% among films), against a bar of 11% and 64% for predicting no change", "least_change_taken_as_resolved": "26%"}, "refractive index": {"bar": "missed, with an error in a change of 4.1% among films, against a bar of 3.5% and 19% for predicting no change", "least_change_taken_as_resolved": "7%"}, "dielectric constant κ": {"bar": "missed, with an error in a change of 37% (45% among films), against a bar of 15% and 90% for predicting no change", "least_change_taken_as_resolved": "57%"}, "mean bond length": {"bar": "missed, with an error in a change of 2.7% among films, against a bar of 2% and 22% for predicting no change", "least_change_taken_as_resolved": "4%"}, "mean coordination number": {"bar": "missed, with an error in a change of 13% (15% among films), against a bar of 10% and 69% for predicting no change", "least_change_taken_as_resolved": "17%"}}}, "atoms_in_the_cell": {"Ga": 9, "In": 7, "O": 62, "Sn": 19}, "density_g_per_cm3": 6.163, "youngs_modulus_gpa": 121.793, "mean_coordination": 5.486, "mean_bond_length_angstrom": 2.045, "formation_energy_ev_per_atom": -1.788, "bulk_modulus_gpa": 116.735, "shear_modulus_gpa": 45.921, "failures": [], "structure_from_the_learned_potential": {"cubic_cell_side_angstrom": 10.824, "positions_angstrom": {"Ga": [[10.748, 9.404, 8.462], [6.834, 3.045, 9.495], [4.199, 0.428, 2.116], [1.996, 6.475, 1.595], [8.954, 6.356, 9.069], [1.478, 8.657, 6.105], [9.316, 10.093, 2.879], [1.697, 1.404, 7.304], [6.179, 5.66, 1.121]], "In": [[3.952, 1.941, 4.748], [3.19, 4.274, 7.184], [6.348, 7.964, 7.203], [3.177, 3.582, 1.782], [9.593, 7.342, 6.137], [1.187, 1.141, 3.528], [6.974, 4.483, 6.389]], "O": [[10.226, 2.089, 2.839], [6.939, 9.309, 10.54], [9.698, 2.583, 5.972], [7.053, 6.54, 8.616], [7.285, 6.701, 2.107], [5.223, 3.685, 4.859], [7.85, 3.409, 7.98], [8.93, 6.81, 4.12], [0.475, 10.207, 2.747], [5.007, 7.329, 3.515], [6.054, 1.212, 4.453], [7.512, 2.623, 1.652], [8.87, 9.938, 9.073], [9.822, 7.711, 8.224], [2.897, 0.491, 8.449], [8.927, 5.426, 6.796], [2.185, 8.067, 4.277], [8.079, 1.746, 10.011], [3.183, 2.335, 6.576], [0.783, 6.913, 6.076], [5.649, 1.645, 9.029], [1.022, 0.911, 5.584], [3.165, 9.527, 6.135], [5.704, 9.828, 8.033], [6.122, 4.533, 10.418], [5.377, 4.63, 2.423], [9.051, 0.076, 1.204], [4.663, 2.182, 2.471], [7.908, 0.412, 6.891], [1.65, 8.751, 8.034], [10.545, 9.374, 6.23], [7.85, 8.502, 5.889], [2.361, 2.801, 3.521], [2.935, 5.114, 9.046], [3.291, 0.144, 3.806], [5.252, 4.512, 7.676], [4.448, 7.427, 7.98], [10.22, 4.857, 9.213], [1.813, 4.887, 0.746], [0.109, 0.532, 8.016], [0.12, 2.526, 10.799], [2.939, 5.532, 2.97], [3.137, 5.546, 5.562], [9.036, 0.262, 4.456], [2.569, 0.451, 1.057], [7.783, 3.788, 4.459], [9.573, 8.506, 1.902], [5.077, 6.889, 0.176], [3.715, 9.554, 10.08], [7.493, 9.447, 3.342], [5.622, 9.176, 5.263], [1.07, 3.211, 7.955], [9.021, 6.962, 0.011], [9.438, 4.536, 2.136], [6.236, 6.247, 5.457], [0.516, 6.582, 2.675], [5.237, 0.361, 0.544], [0.146, 9.356, 10.41], [2.557, 8.087, 1.127], [3.081, 2.809, 10.569], [0.361, 4.494, 4.898], [4.702, 9.47, 2.343]], "Sn": [[4.637, 5.513, 4.223], [9.86, 3.803, 7.533], [9.709, 3.664, 3.955], [7.155, 10.497, 5.116], [9.271, 2.074, 0.919], [1.477, 6.059, 4.436], [3.885, 1.038, 10.072], [7.166, 0.163, 8.889], [5.026, 5.858, 9.155], [1.398, 9.658, 1.056], [7.042, 7.599, 4.038], [1.297, 3.905, 9.917], [6.436, 2.882, 3.243], [3.589, 9.326, 8.101], [5.157, 8.961, 0.476], [3.921, 9.022, 4.232], [9.937, 0.538, 6.249], [9.367, 6.504, 2.099], [8.936, 9.083, 0.073]]}}, "structure_relaxed_by_dft": {"cubic_cell_side_angstrom": 10.803, "positions_angstrom": {"Ga": [[10.727, 9.384, 8.447], [6.804, 3.039, 9.464], [4.205, 0.438, 2.106], [1.999, 6.476, 1.594], [8.927, 6.334, 9.031], [1.482, 8.641, 6.083], [9.308, 10.072, 2.878], [1.703, 1.396, 7.295], [6.172, 5.65, 1.113]], "In": [[3.957, 1.926, 4.77], [3.175, 4.267, 7.17], [6.334, 7.935, 7.176], [3.131, 3.565, 1.788], [9.574, 7.336, 6.105], [1.202, 1.143, 3.525], [6.945, 4.459, 6.372]], "O": [[10.22, 2.078, 2.815], [6.927, 9.262, 10.538], [9.669, 2.572, 5.951], [7.019, 6.523, 8.61], [7.268, 6.729, 2.084], [5.21, 3.681, 4.871], [7.845, 3.395, 7.957], [8.903, 6.776, 4.107], [0.489, 10.178, 2.762], [4.99, 7.325, 3.512], [6.042, 1.209, 4.425], [7.503, 2.605, 1.653], [8.855, 9.926, 9.059], [9.794, 7.7, 8.192], [2.878, 0.472, 8.453], [8.898, 5.433, 6.798], [2.185, 8.048, 4.273], [8.056, 1.737, 9.989], [3.215, 2.317, 6.602], [0.782, 6.885, 6.074], [5.623, 1.642, 8.984], [1.024, 0.921, 5.577], [3.17, 9.535, 6.125], [5.692, 9.794, 8.032], [6.101, 4.517, 10.401], [5.414, 4.641, 2.456], [9.063, 0.062, 1.185], [4.651, 2.203, 2.434], [7.883, 0.412, 6.881], [1.646, 8.723, 8.017], [10.527, 9.358, 6.181], [7.836, 8.5, 5.866], [2.365, 2.813, 3.557], [2.926, 5.122, 9.033], [3.283, 0.154, 3.796], [5.238, 4.488, 7.671], [4.431, 7.404, 7.951], [10.203, 4.839, 9.192], [1.786, 4.886, 0.743], [0.105, 0.525, 8.009], [0.127, 2.519, 10.769], [2.944, 5.515, 2.96], [3.134, 5.544, 5.557], [9.014, 0.28, 4.444], [2.558, 0.473, 1.056], [7.765, 3.783, 4.45], [9.567, 8.48, 1.902], [5.037, 6.861, 0.18], [3.699, 9.509, 10.067], [7.478, 9.436, 3.326], [5.606, 9.172, 5.261], [1.076, 3.208, 7.927], [9.011, 6.93, 0.005], [9.413, 4.525, 2.119], [6.227, 6.242, 5.454], [0.51, 6.557, 2.679], [5.236, 0.358, 0.52], [0.16, 9.3, 10.392], [2.574, 8.104, 1.175], [3.068, 2.818, 10.542], [0.334, 4.494, 4.906], [4.723, 9.461, 2.352]], "Sn": [[4.632, 5.51, 4.222], [9.844, 3.8, 7.498], [9.687, 3.646, 3.933], [7.142, 10.481, 5.103], [9.255, 2.055, 0.899], [1.474, 6.04, 4.431], [3.883, 1.053, 10.047], [7.147, 0.158, 8.87], [4.998, 5.844, 9.136], [1.393, 9.656, 1.056], [7.026, 7.587, 4.017], [1.287, 3.912, 9.889], [6.413, 2.891, 3.229], [3.579, 9.298, 8.09], [5.141, 8.924, 0.485], [3.911, 9.016, 4.223], [9.917, 0.536, 6.238], [9.345, 6.489, 2.089], [8.92, 9.046, 0.069]]}}, "run_times": ["melt and quench on the learned potential PET-MAD-S 1.6 (with VASP's single points, to correct its pressure), 6 runs (97 atoms): 2,399 to 3,786 s each on 16 vCPUs (AMD EPYC, Intel Xeon).", "r²SCAN+rVV10 relaxation in VASP, 6 runs (97 atoms): 733 to 4,789 s each on 16 vCPUs (AMD EPYC, Intel Xeon).", "r²SCAN response to a field in VASP, 4 runs (97 atoms): 1,570 to 2,890 s each on 16 vCPUs (AMD EPYC, Intel Xeon).", "r²SCAN+rVV10 force constants in VASP, 4 runs (97 atoms): 1,174 to 2,540 s each on 16 vCPUs (AMD EPYC, Intel Xeon).", "r²SCAN+rVV10 elastic constants in VASP, 6 runs (97 atoms): 2,125 to 3,444 s each on 16 vCPUs (AMD EPYC, Intel Xeon).", "HSE06 levels in VASP, 4 runs (97 atoms): 295 to 469 s each on 16 vCPUs (AMD EPYC, Intel Xeon).", "r²SCAN optical spectrum in VASP, 4 runs (97 atoms): 1,021 to 2,043 s each on 16 vCPUs (AMD EPYC, Intel Xeon)."]}